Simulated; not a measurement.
{"formula": "KYTiO4", "space_group": "Pbcm", "property": "spin–orbit splittings at the band edges", "method": {"name": "r²SCAN with spin–orbit coupling", "program": "dft", "known_error": "In our tests on 11 semiconductors with no atom heavier than tellurium, r²SCAN's split-off energies were typically 5% under the measured ones (in Carrier and Wei, arXiv:cond-mat/0403409), while its gaps are usually too narrow, and its spin splittings have had only one test against measurement (Sakano et al., arXiv:1205.3005)."}, "notes": ["The bands, and so the gap, were made self-consistent with spin–orbit coupling, with no atom moved.", "The crystal has an inversion, which with time reversal keeps every level twofold, so no band's spins are split.", "Coordinates of k are in the reciprocal axes of the conventional cell.", "The remaining notes are on the crystal's structure and ground state.", "The gap in r²SCAN is typically 20 to 30% too narrow, by our tests."], "values": {"r²SCAN_gap_without_the_coupling_eV": 2.85, "r²SCAN_gap_with_the_coupling_eV": 2.85, "valence_top_at": "Γ", "conduction_bottom_at": "zone-boundary point k = (0.5, 0, 0)", "valence_spin_splitting_meV": 0, "valence_spin_splitting_coefficient_α_eV_Å": 0, "conduction_spin_splitting_meV": 0, "conduction_spin_splitting_coefficient_α_eV_Å": 0}, "structure": {"cell": {"a": 12.873, "b": 5.46, "c": 5.357}, "sites": [["K", "4d", 0.0951, 0.0223, 0.25], ["Y", "4d", 0.3985, 0.0269, 0.25], ["Ti", "4d", 0.2549, 0.5075, 0.25], ["O", "4c", 0.272, 0.25, 0], ["O", "4c", 0.6995, 0.25, 0], ["O", "4d", 0.1198, 0.5345, 0.25], ["O", "4d", 0.4389, 0.4278, 0.25]], "relaxed_in": "r²SCAN", "starting_structure": "a guess, made by putting other elements into another crystal's structure, and relaxing or resizing it with learned potentials"}, "ground_state": {"method": "r²SCAN", "program": "dft", "energy_above_hull_meV_per_atom": 0, "magnetic_order": "none"}, "notes_on_the_results": {"notes": ["Without the coupling, neither edge is a threefold level that lies clear of the other bands, so no split-off energy is given."]}, "run_times": {"this_property": ["r²SCAN+SOC single point with band energies (28 atoms, 36 k-points, with a search for the band edges over many further k-points): 37 s on 16 vCPUs (Intel Xeon)."]}}